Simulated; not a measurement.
{"formula": "TlCd(NO2)3", "space_group": "R3", "property": "dielectric response", "method": {"name": "r²SCAN perturbation theory, at 0 K", "program": "dft", "known_error": "In our tests against measurements, in r²SCAN, electronic permittivities of main-group and closed-shell compounds were typically 4% too high (65 crystals), and static ones under 20 were 4% off (85, mostly measured at room temperature)."}, "notes": ["The indices and the reflectance, at normal incidence, hold well below the gap and above the vibrations, and the polarisability is by Clausius and Mossotti's relation. A single permittivity is a mean over directions, and the single index and the reflectance follow from the mean electronic permittivity. The principal indices are listed lowest first, and the birefringence is their spread.", "Tensors have x along a and y in the plane of a and b, and a Born tensor is that of the atom at its site's listed position, with a row for each direction of the field. An element's sites are numbered in the structure's order.", "The listed frequencies are harmonic, at Γ and transverse, with each degenerate set given once. Stability away from Γ wasn't calculated.", "The static permittivity is for a cell that keeps its shape, so it leaves out any part from a piezoelectric strain.", "The values leave out spin–orbit coupling.", "The remaining notes are on the crystal's structure and ground state.", "The gap of an oxide of Zn, Cd, In or tetravalent Sn in r²SCAN is often half the real one.", "With spin–orbit coupling a gap in r²SCAN is usually too narrow, so it needn't be nearer the real one than the gap without."], "caution": "The crystal's structure or ground state is in some doubt; see the notes after the results.", "values": {"static_permittivity": 10.7, "electronic_permittivity": 3.29, "ionic_permittivity": 7.41, "refractive_index": 1.81, "principal_refractive_indices": [1.812, 1.812, 1.817], "birefringence": 0.004, "reflectance_below_the_gap": 0.084, "electronic_polarisability_Å3_per_formula_unit": 15.8, "static_permittivity_tensor": [[10.8, 0, 0], [0, 10.8, 0], [0, 0, 10.5]], "electronic_permittivity_tensor": [[3.28, 0, 0], [0, 3.28, 0], [0, 0, 3.3]], "born_charges_e": [{"site": "Tl", "mean": 1.8, "tensor": [[1.77, -0.01, 0], [0.01, 1.77, 0], [0, 0, 1.85]]}, {"site": "Cd", "mean": 2.36, "tensor": [[2.39, -0.02, 0], [0.02, 2.39, 0], [0, 0, 2.31]]}, {"site": "N", "mean": 0.96, "tensor": [[1.68, 0.68, 1.29], [0.82, 0.3, 0.57], [1.12, 0.89, 0.9]]}, {"site": "O1", "mean": -1.18, "tensor": [[-2.03, 0.1, -0.05], [-0.63, -0.75, -0.12], [-0.88, -0.22, -0.77]]}, {"site": "O2", "mean": -1.16, "tensor": [[-1.22, -0.09, 0.93], [0.47, -0.76, -0.65], [0.65, 0.29, -1.51]]}], "infrared_active_frequencies_cm-1": [43, 45, 90, 100, 116, 130, 132, 137, 165, 174, 235, 256, 396, 402, 855, 857, 1284, 1295, 1369, 1370], "permittivity_that_each_adds": [2.61, 1.48, 0.66, 0.06, 0.87, 0.27, 0.63, 0.04, 0.06, 0.2, 0.19, 0.06, 0.0, 0.02, 0.0, 0.0, 0.16, 0.07, 0.01, 0.01], "other_optical_frequencies_cm-1": [], "highest_polar_longitudinal_frequency_cm-1": 1383}, "structure": {"cell": {"a": 7.615, "c": 9.151}, "sites": [["Tl", "3a", 0, 0, 0], ["Cd", "3a", 0, 0, 0.4758], ["N", "9b", 0.1699, 0.7814, 0.32], ["O", "9b", 0.0013, 0.7671, 0.2945], ["O", "9b", 0.1119, 0.3764, 0.4265]], "relaxed_in": "r²SCAN", "starting_structure": "a calculated one from the Materials Project"}, "ground_state": {"method": "r²SCAN", "program": "dft", "energy_above_hull_meV_per_atom": 106, "magnetic_order": "none"}, "notes_on_the_results": {"notes": ["Of the 7.41 that the ions add to the mean permittivity, 2.61 comes from the vibration at 43 cm⁻¹ (kinetic energy 54% Tl, 25% Cd and 15% O), 1.48 from that at 45 cm⁻¹ (54% Tl, 24% Cd and 15% O) and 0.87 from that at 116 cm⁻¹ (74% O and 17% Cd). The polar vibrations' mean frequency, weighted by what each adds and taken over inverse squares, is 56 cm⁻¹.", "The lowest optical vibration's kinetic energy is 54% Tl, 25% Cd and 15% O, and the highest one's 53% N and 47% O.", "The remaining notes are on the crystal's structure and ground state.", "Learned potentials relaxed some other structures of this formula and put them higher, and DFT didn't calculate them, so one may still be lower."]}, "run_times": {"this_property": ["r²SCAN DFPT Γ-point phonons, permittivity and Born charges with their ground state (11 atoms, 108 k-points, further k-points of its own for the field's response): 20 s on 16 vCPUs (AMD EPYC)."]}}